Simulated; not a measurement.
{"formula": "Cr2Pd9Pt", "space_group": "P4/mmm", "property": "magnetic ground state among collinear orders", "method": {"name": "r²SCAN", "program": "dft", "known_error": "On metals of V to Ni other than oxides and halides in our tests, it told rightly whether a magnet has a net moment or is an antiferromagnet in 82 of 96, made strong magnets' net moments 14% too large on average, and gave moments to 13 of 22 that have no magnetic order. Its competing phases and elements may have used any of our builds. Put on one zero, their energies agreed within 0.13 meV per atom in nine of ten, but about one magnetic run in fifty ended in another state."}, "notes": ["The moments are spins alone, and a site's is that within a sphere whose radius is about 0.4 of its atom's shortest bond.", "The values with spin–orbit coupling rest on a further run, with no atom moved and the spins started along c. All the others leave it out.", "r²SCAN puts the magnetic metals Cr, Fe and Co too low in energy beside many of their compounds, so one that has been made can seem unstable, most of all where that element is among its competing phases.", "Plain r²SCAN's moments in the antiferromagnetic metals that we tested were about right where the measured ones are large, but 1 to 2 μB too high where those are about 2 μB or less. Plain r²SCAN also gives moments, small or large, to many metals that have no magnetic order."], "caution": "Some of these results are doubtful; see the notes after them.", "values": {"magnetic_order": "antiferromagnetic", "kind_of_order_is_decided_in_this_method": true, "net_moment_μB_per_formula_unit": 0.0, "site_moments_μB": {"Cr": [3.31, -3.31]}, "with_spin_orbit": {"sizes_of_spin_moments_μB": {"Cr": 3.32}}, "without_it_on_the_same_k_points": {"sizes_of_spin_moments_μB": {"Cr": 3.31}}, "list_of_orders": [{"order": "the ground state's order (spins opposed in all of the Cr–Cr pairs at 3.90 Å and all at 7.82 Å)", "energy_meV_per_magnetic_atom": -82}, {"order": "spins opposed in all of the Cr–Cr pairs at 3.90 Å and none at 7.82 Å", "energy_meV_per_magnetic_atom": -80}, {"order": "spins opposed in 4/5 of the Cr–Cr pairs at 3.90 Å and all at 7.82 Å", "energy_meV_per_magnetic_atom": -25}, {"order": "spins opposed in 4/5 of the Cr–Cr pairs at 3.90 Å and none at 7.82 Å", "energy_meV_per_magnetic_atom": -15.4}, {"order": "parallel spins", "energy_meV_per_magnetic_atom": 0}]}, "structure": {"cell": {"a": 3.889, "c": 11.738}, "sites": [["Cr", "2g", 0, 0, 0.3336], ["Pd", "1c", 0.5, 0.5, 0], ["Pd", "2e", 0, 0.5, 0.5], ["Pd", "2h", 0.5, 0.5, 0.3356], ["Pd", "4i", 0, 0.5, 0.1708], ["Pt", "1a", 0, 0, 0]], "relaxed_in": "r²SCAN", "starting_structure": "a calculated one from the Alexandria database"}, "ground_state": {"method": "r²SCAN", "program": "dft", "energy_above_hull_meV_per_atom": 25}, "notes_on_the_results": {"notes": ["By their coarse meshes of k-points, the list's energies can be several meV off.", "Spins are opposed in all of the Cr–Cr pairs at 3.89 Å and in all at 3.91 Å.", "This is the lowest state found from 12 collinear starts. The list's distances and energies, per Cr, are from rougher runs with fewer k-points, on the structure relaxed from parallel spins. With the two compared states relaxed and with the full k-points, this state lies 68 meV per Cr below parallel spins. The list leaves out further states, from +3.3 up."]}}